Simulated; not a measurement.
{"formula": "KCd4P3", "space_group": "R-3m", "property": "lattice thermal conductivity", "of": {"temperature_K": 300}, "method": {"name": "harmonic phonons by finite displacements in r²SCAN", "program": "Our DFT code for the forces and phonopy 4.13 for the interpolation, with our own scripts for the force constants and sums", "known_error": "In our tests of r²SCAN, 11 of 136 crystals with a measured structure had an imaginary mode, and in 7 crystals whose lowest mode was at 20i to 73i cm⁻¹, VASP's lay within 9 cm⁻¹ of it."}, "notes": ["Wavevectors q are in the reciprocal axes of the conventional cell."], "caution": "Some of these results are doubtful; see the notes after them.", "structure": {"cell": {"a": 4.366, "c": 35.675}, "sites": [["K", "3a", 0, 0, 0], ["Cd", "6c", 0, 0, 0.1982], ["Cd", "6c", 0, 0, 0.409], ["P", "3b", 0, 0, 0.5], ["P", "6c", 0, 0, 0.2706]], "relaxed_in": "r²SCAN", "starting_structure": "a measured one from the Crystallography Open Database"}, "values": {"conductivity_W_per_m_K": null}, "ground_state": {"method": "r²SCAN", "program": "our DFT code", "energy_above_hull_meV_per_atom": 0, "magnetic_order": "none"}, "notes_on_the_results": {"notes": ["No conductivity was calculated, since the Boltzmann equation needs every phonon to be real.", "There are imaginary modes at 1 of the 5 wavevectors that were calculated. The lowest calculated mode is 22i cm⁻¹ at q = (1/3, 1/3, 0). It has 95% of its kinetic energy on Cd. Cd moves furthest. So the crystal would probably distort at 0 K, unless zero-point motion prevents it. Heat can make such a structure stable, which harmonic phonons can't show.", "The remaining notes are on the crystal's structure and ground state.", "In r²SCAN, a gap as narrow as this crystal's is often half the real one, or less."]}, "run_times": {"this_property": ["Our DFT code, r²SCAN single point, 2 runs (8 atoms): 15 s (392 k-points) and 22 s (288 k-points) on 4 vCPUs (AMD EPYC).", "Our DFT code, r²SCAN single point, 47 runs: from 16 s (8 atoms, 392 k-points) to 48 s (24 atoms, 96 k-points) on 16 vCPUs (AMD EPYC), summing to 26 min.", "Our DFT code, r²SCAN DFPT permittivity and Born charges with their ground state (8 atoms, 242 k-points, further k-points of its own for the field's response): 90 s on 16 vCPUs (AMD EPYC).", "phonopy, phonon spectrum and thermal properties from given force constants (8 atoms): 3 s on 4 vCPUs (AMD EPYC).", "phonopy, phonon density of states from given force constants (8 atoms): 2 s on 4 vCPUs (AMD EPYC).", "Together these used 7.3 vCPU-hours."]}}